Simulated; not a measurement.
{"formula": "OsAs2", "space_group": "Pnnm", "property": "large polarons", "method": {"name": "r²SCAN, by Fröhlich's model and Feynman's solution of it, from the band masses, the Born charges and the vibrations at Γ", "program": "dft", "known_error": "In our tests on six simple semiconductors and halides, the electrons' coupling lay within 20% of the value that follows from measurements in five (listed by Devreese, arXiv:cond-mat/0004497) and was half of it in CuCl (whose measured phonon we took from memory), and holes, edges of d or f bands and compounds of Pb, Bi or Po weren't tested."}, "notes": ["Spin–orbit coupling is left out. Where an edge is made of the levels of Os or As, other than s levels, it can change that carrier's mass severalfold, and the other values change with the mass.", "Masses are in electron masses, at the polar phonons' energy from each band edge, and α is the Fröhlich coupling. The model leaves out short-range forces, which can trap a carrier whatever its α.", "Here k is in the reciprocal vectors of the cell that is given."], "caution": "Some of these results are doubtful; see the notes after them.", "values": {"electron_frohlich_coupling": 0.437, "electron_polaron_binding_meV": 14, "electron_polaron_mass_m_e": 0.93, "hole_frohlich_coupling": 0.482, "hole_polaron_binding_meV": 15, "hole_polaron_mass_m_e": 1.1, "mean_longitudinal_polar_phonon_meV": 32}, "structure": {"cell": {"a": 5.42, "b": 6.208, "c": 3.041}, "sites": [["Os", "2a", 0, 0, 0], ["As", "4g", 0.171, 0.3664, 0]], "relaxed_in": "r²SCAN", "starting_structure": "a measured one from the Crystallography Open Database"}, "ground_state": {"method": "r²SCAN", "program": "dft", "energy_above_hull_meV_per_atom": 0, "magnetic_order": "none"}, "notes_on_the_results": {"notes": ["ε∞ is 17.89 and ε₀ is 29.7, and 1/ε∞ − 1/ε₀, as a mean over directions, is 0.0225. The longitudinal polar modes that screen most lie between 26 and 35 meV.", "Electrons, at a point near k = (0, 0, 0.21): the conductivity mass is 0.85, and α uses ⟨√m⟩² = 0.93. Summed over the polar modes, α is 0.44, and with a mean phonon of 32 meV the length √(ħ/2mω) is 11.3 Å. The polaron is bound by 14.0 meV, and its mass is 0.93. With the band's anisotropy, the coupling is taken to add to the polaron's mass as α = 0.51 would in a round band. By direction and band, the masses run from about 0.52 to 2.4 or more, so one mass stands for them only roughly. Another valley at a point near k = (0.5, 0.5, 0.28), 0.05 eV further from the gap, is left out.", "Holes, at a point near k = (0, 0.37, 0.19): the conductivity mass is 1.0, and α uses ⟨√m⟩² = 1.0. Summed over the polar modes, α is 0.48, and with a mean phonon of 32 meV the length √(ħ/2mω) is 10.7 Å. The polaron is bound by 15.5 meV, and its mass is 1.1. Another valley at a point near k = (0.5, 0.5, 0.16), 0.14 eV further from the gap, is left out.", "With so narrow a calculated gap, ε∞ and a light band's mass can be far off, and the polarons' values with them.", "The remaining notes are on the crystal's structure and ground state.", "At its size, the gap in r²SCAN is typically 20 to 40% too narrow, by our tests, and can be under half the real one."]}, "run_times": {"this_property": ["r²SCAN DFPT Γ-point phonons, permittivity and Born charges with their ground state (6 atoms, 224 k-points, further k-points of its own for the field's response): 36 s on 16 vCPUs (AMD EPYC).", "r²SCAN single point with band energies, 2 runs (6 atoms, 224 k-points): 9 s (bands at 106 k-points) and 10 s (bands at 204 k-points) on 4 vCPUs (AMD EPYC).", "r²SCAN single point with band energies, 8 runs (6 atoms, 224 k-points): from 4 s (bands at 1 k-point) to 9 s (bands at 10 k-points) on 4 vCPUs (AMD EPYC), summing to 38 s.", "Together these used 13 vCPU-minutes."]}}